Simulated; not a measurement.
{"formula": "C9H6CrO3", "space_group": "P2_1/m", "property": "point defect", "of": {"defect": "F on O's site", "site": ["O", "4f", 0.4275, 0.0631, 0.2759]}, "method": {"name": "r²SCAN+rVV10 supercell at one k-point, searched from several starting structures in PBEsol, relaxed in VASP, given its energies by single points in our DFT code, corrected for its size, and set against HSE06's band edges", "program": "VASP 6.6.1 for the supercells' structures, with our DFT code for their energies, our DFT code for the band edges and the permittivity, and pydefect 0.10.1 for the correction", "known_error": "Twenty donors' levels were 0.15 eV from measured ones on average, but the seven deeper than 0.1 eV were 0.4 off and the worst 1.4; formation energies were 0.5 eV off for Schottky and Frenkel pairs, nearly all in halides, and a like calculation of neutral oxygen vacancies was 0.8 eV off. All those tests but the oxygen vacancies' had VASP's energies for the supercells, and not our DFT code's. The cells weren't relaxed again in our DFT code, which would usually change the energies only slightly. A capture's relaxation and emission peak are more sensitive to that."}, "notes": ["Charges from +1 to −1 were calculated, in a supercell of 114 atoms whose images lie 9.4 Å apart. There, at one mean-value k-point, away from Γ, VASP relaxed eleven defect structures with PBEsol, and then, with r²SCAN+rVV10, the best at each charge that the defect held. A relaxation stops, often at its first step in the second functional, once it is predicted to gain under 4 meV more in the first or 8 meV in the second, and that gain is counted. One that runs out of steps may have up to 50 meV left. The size correction (after Kumagai and Oba) uses a static permittivity of 3.6 to 3.9 by axis. Of two sites it is on the one that is lowest at a charge of +1, by 0.00 eV in PBEsol. Its other charges were started only there, and on another site its levels may differ.", "Only the nearest neighbours are listed, so longer bonds may be left out. In such a compound of Cr, HSE06's gap may be too wide as well as too narrow, and the levels' depths err with it. The edges' error also passes into the formation energies of charged states, and of those with a shallow or localised carrier.", "The remaining notes are on the crystal's structure and ground state.", "In a crystal of molecules, the gap in r²SCAN+rVV10 was typically 35 to 45% narrower than by G₀W₀ in our tests."], "caution": "Some of these results are doubtful; see the notes after them.", "values": {"host_band_gap_eV": 4.17, "stable_charges": [1, 0, -1], "transition_levels": [{"charges": "+1/0", "above_valence_band_eV": 1.63, "below_conduction_band_eV": 2.54}, {"charges": "0/-1", "above_valence_band_eV": 3.51, "below_conduction_band_eV": 0.66}], "formation_energy_with_fermi_level_at_valence_band_top_eV": {"+1": 1.74, "0": 3.37, "-1": 6.88}, "formation_energy_with_fermi_level_in_mid_gap_eV": 3.37, "growth_for_these_energies": {"chemical_potentials_from_elements_at_0_K_eV": {"F": -3.45, "O": -2.6}, "in_equilibrium_with": ["the phases into which the crystal would decompose, in its place", "elemental C", "solid CH₄ from the Materials Project", "solid Cr(OH)₃ (structure by analogy)", "solid CrO(OH) from the Materials Project", "solid CrF₃·2H₂O (structure by analogy)"]}, "unpaired_electrons": {"+1": 0, "0": 1, "-1": 0}, "capture_of_a_carrier": {"charge_before": 1, "captures": "electron", "zero_phonon_line_eV": 2.54, "relaxation_energy_eV": 1.02, "mean_phonon_energy_meV": 85, "huang_rhys_factor": null, "classical_barrier_to_nonradiative_capture_eV": 0.57, "emission_peak_if_radiative_eV": 1.53, "emission_width_at_300_K_eV": 0.72}}, "structure": {"cell": {"a": 5.878, "b": 10.782, "c": 6.422, "beta": 99.8}, "sites": [["Cr", "2e", 0.1669, 0.25, 0.4828], ["H", "4f", 0.1074, 0.0187, 0.7316], ["H", "4f", 0.2559, 0.6345, 0.3968], ["H", "4f", 0.4698, 0.1351, 0.8642], ["C", "2e", 0.944, 0.25, 0.2491], ["C", "4f", 0.099, 0.6843, 0.3358], ["C", "4f", 0.1053, 0.1192, 0.7369], ["C", "4f", 0.3115, 0.1851, 0.8108], ["C", "4f", 0.3252, 0.1347, 0.3592], ["O", "2e", 0.7957, 0.25, 0.1048], ["O", "4f", 0.4275, 0.0631, 0.2759]], "relaxed_in": "r²SCAN+rVV10", "starting_structure": "a measured one from the Crystallography Open Database"}, "ground_state": {"method": "r²SCAN+rVV10", "program": "our DFT code", "energy_above_hull_meV_per_atom": 354, "magnetic_order": "none"}, "notes_on_the_results": {"notes": ["Aligned by the mean electrostatic potential, HSE06's valence-band top lies 0.40 eV below r²SCAN+rVV10's, and its conduction-band bottom 0.44 eV above r²SCAN+rVV10's, whose gap is 3.34 eV with the supercell's settings. Unless it is said below, a deep level stays put while those edges move, so its depth changes by that edge's shift.", "The formation energies and levels are from single points in our DFT code with r²SCAN+rVV10, at the same k-point, on the structures that VASP relaxed: the perfect cell's and the defect's at charges of +1, 0 and −1. The elements' energies are our DFT code's too, as the chemical potentials are. The structures, the spins, the orbitals that decide which states count and the relaxation that follows a capture are VASP's. So are r²SCAN's own gap and band edges above, and the energy by which the perfect crystal traps a carrier, which therefore compares only roughly with the energies here.", "At a charge of +1, it has 1 C at 1.27 Å, where O had 1 C at 1.16 Å. At a charge of 0, with one unpaired electron and 80% of the atoms' spin on one C and one Cr, it has 1 C at 1.34 Å, where O had 1 C at 1.16 Å, and lies 0.6 Å off the site. At a charge of −1, it has 1 C at 1.45 Å, where O had 1 C at 1.16 Å, and lies 0.8 Å off the site.", "By these energies the crystal can't form from H₂ and O₂ at 1000 K and 1 bar (−0.71 eV for H and −1.10 eV for O), so, of the growths that its competing phases allow, the one that needs the least of those gases is taken, whether or not it is the best. These energies put the crystal 354 meV per atom above its competing phases of other formulas, so it is taken as level with them, which narrows the chemical potentials' range or fixes them.", "At a charge of +1 the defect can capture an electron from the conduction-band bottom, which frees 2.54 eV. The atoms then move, by 4.1 amu^½ Å in mass-weighted distance, and give 1.02 eV to phonons, so the emission peaks at 1.53 eV. Of that relaxation, 0.12 eV is the correction for the cell's size, mostly for the ions' polarisation beyond it. The motion and its forces are only those within the cell. By the forces that set off that motion, the phonons' mean energy is 85 meV, and so the Huang–Rhys factor is 12. That makes the band 0.69 eV wide at half its height in the cold, and 0.72 eV at 300 K. The two states' parabolas cross 0.57 eV up, which is the classical barrier to capture without light. Any error in HSE06's gap passes into these energies. Stiff modes rule the phonons' mean energy, and far softer ones the atoms' motion, so that Huang–Rhys factor can't be trusted. The electron is taken from its band's edge, though by this method it first traps itself in this crystal, by 0.48 eV, which would lower the zero-phonon line by as much. In our tests in GaN, this method's emission peaks were 0.15 to 0.9 eV too low.", "No growth is in equilibrium with so unstable a crystal. Its own atoms' chemical potentials are on average 0.35 eV higher than those that are used, and one element's may be many times that, which would shift the formation energies, but not the levels."]}, "run_times": {"this_property": ["Our DFT code, r²SCAN single point, 2 runs (38 atoms): 7 s (36 k-points) and 11 s (108 k-points) on 16 vCPUs (AMD EPYC).", "Our DFT code, r²SCAN single point with band energies, 3 runs (38 atoms): from 8 s (36 k-points, bands at 38 k-points) to 16 s (36 k-points, bands at 87 k-points) on 16 vCPUs, summing to 35 s.", "Our DFT code, HSE06 single point with band energies (38 atoms, 20 k-points, bands at 2 k-points): 2.6 min on 16 vCPUs (Intel Xeon).", "Our DFT code, r²SCAN DFPT Γ-point phonons, permittivity and Born charges with their ground state (38 atoms, 36 k-points, further k-points of its own for the field's response): 2.1 min on 16 vCPUs (Intel Xeon).", "pydefect, finite-size charge corrections, 12 runs: 2 to 4 s each on 4 vCPUs, summing to 28 s.", "Our DFT code, r²SCAN+rVV10 single point, 4 runs (114 atoms, 1 k-point): from 21 s (charged cell) to 45 s (spin-polarised) on 4 vCPUs (Intel Xeon), summing to 2.1 min.", "Our DFT code, r²SCAN+rVV10 single point with band energies (38 atoms, 48 k-points, bands at 4 k-points): 21 s on 4 vCPUs (Intel Xeon).", "Its runs, timed or not, include those on the perfect crystal, and any on an element, but not those behind its hull of competing phases."]}}